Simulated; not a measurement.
{"formula": "HgRh2Se4", "space_group": "Fd-3m", "property": "point defect", "of": {"defect": "interstitial Hg"}, "method": {"name": "HSE06 supercell at one k-point, with the atoms held where r²SCAN left them after a search in PBEsol, and corrected for its size", "program": "VASP 6.6.1, with our DFT code for the band gap and the permittivities, and pydefect 0.10.1 for the correction"}, "notes": ["Charges from +2 to −2 were calculated, in a supercell of 56 atoms whose images lie 10.7 Å apart. There, at one mean-value k-point, away from Γ, VASP relaxed twelve defect structures with PBEsol, and then, with r²SCAN, the best at each charge that the defect held. A relaxation stops, often at its first step in the second functional, once it is predicted to gain under 4 meV more in the first or 8 meV in the second, and that gain is counted. One that runs out of steps may have up to 50 meV left. The size correction (after Kumagai and Oba) uses a static permittivity of 19.0, from our DFT code's perturbation theory with r²SCAN. That functional gives this crystal a direct gap of only 0.50 eV, so the permittivity is a rough one, from a coarse k-mesh that avoids the points of high symmetry.", "Each charge's spin was chosen at a k-point that splits degenerate levels, and in PBEsol unless another came close there, so a higher one may be the true one. Only its likeliest places were calculated, so a lower one may have been missed. Only the nearest neighbours are listed, so longer bonds may be left out."], "caution": "Some of these results are doubtful; see the notes after them.", "structure": {"origin_choice": 2, "cell": {"a": 10.717}, "sites": [["Hg", "8a", 0.125, 0.125, 0.125], ["Rh", "16d", 0.5, 0.5, 0.5], ["Se", "32e", 0.268, 0.268, 0.268]], "relaxed_in": "r²SCAN", "starting_structure": "a calculated one, made by putting other elements into a structure from the Materials Project or the Crystallography Open Database and relaxing it with the learned potential PET-OMat"}, "values": {"host_band_gap_eV": 0.95}, "ground_state": {"method": "r²SCAN", "program": "our DFT code", "energy_above_hull_meV_per_atom": 2, "magnetic_order": "none"}, "notes_on_the_results": {"notes": ["VASP then ran HSE06 on four of the defect's structures and on the perfect cell, with the atoms held. Those are the states that were stable in r²SCAN or might become so, and the hybrid hasn't tested any other charge. The valence-band top is the perfect cell's highest level, moved by r²SCAN's step from its k-point to the true top, and the gap of 1.0 eV is HSE06's by our DFT code. These values leave out spin–orbit coupling, which narrows the ground state's gap by 0.09 eV.", "The study in r²SCAN has these doubts. A separate search, for the crystal's doping limits, found this defect lower, with a formation energy at the valence-band top of 1.23 eV at a charge of +2. So which charges are stable isn't settled, nor is any level or energy that this undercuts. The hybrid ran only on its structures, so a level beside a charge of +2 and +1 isn't settled here either.", "As the Fermi level rises through the gap, the defect's charge seems to go from +1 to 0. (+1/0) isn't settled, and came out 0.55 eV above the valence-band top and 0.40 eV below the conduction-band bottom. No negative state was found to be stable in the gap (though the crossing (0/−1) lies only 0.15 eV inside the conduction band).", "Counting from the valence-band top, the study from r²SCAN's energies, in the same gap, has (+2/+1) at 0.00 eV; (+1/0) at 0.58 eV. Not all of that study's levels are settled.", "At a charge of +1, with one unpaired electron and 64% of the atoms' spin on three Rh and one Hg, it has 2 Hg at 2.70 to 2.73 Å and 6 Se at 2.78 to 3.04 Å. At a charge of 0, it has 2 Hg at 2.67 to 2.81 Å and 6 Se at 2.76 to 3.08 Å.", "The remaining notes are on the crystal's structure and ground state.", "In r²SCAN, a gap as narrow as this crystal's is often half the real one, or less."], "on_the_method": {"known_error": "This sort of defect wasn't checked systematically, but donors' levels deeper than 0.1 eV were 0.3 eV from measured ones on average, and anion vacancies' 0.5 eV."}}, "run_times": {"this_property": ["Our DFT code, r²SCAN single point (14 atoms, 3×3×3 k-mesh): 9 s on 4 vCPUs (Intel Xeon).", "Our DFT code, HSE06 single point with band energies (14 atoms, 4×4×4 k-mesh, bands at 2 k-points): 2.0 min on 16 vCPUs (Intel Xeon).", "Our DFT code, HSE06 single point (14 atoms, 4×4×4 k-mesh): 22 s on 16 vCPUs (AMD EPYC).", "Our DFT code, r²SCAN single point with band energies (14 atoms, 4×4×4 k-mesh, bands at 4 k-points): 17 s on 4 vCPUs (Intel Xeon).", "Our DFT code, r²SCAN DFPT permittivity and Born charges with their ground state (14 atoms, 3×3×3 k-mesh): 8.6 min on 4 vCPUs (Intel Xeon).", "Our DFT code, r²SCAN DFPT Γ-point phonons with their ground state (14 atoms, 3×3×3 k-mesh): 14 min on 16 vCPUs (Intel Xeon).", "pydefect, finite-size charge corrections, 17 runs: 2 to 4 s each on 4 vCPUs, summing to 41 s.", "Its runs, timed or not, include those on the perfect crystal, and the semilocal search for the defect's structures."]}}